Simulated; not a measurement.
{"formula": "TiSi2O6", "space_group": "C2/c", "property": "point defect", "of": {"defect": "O vacancy", "site": ["O", "8f", 0.1419, 0.4931, 0.9574]}, "method": {"name": "r²SCAN supercell at one k-point, searched from several starting structures in PBEsol, corrected for its size, and set against HSE06's band edges", "program": "VASP 6.6.1, with our DFT code for the band edges and the permittivity, and pydefect 0.10.1 for the correction", "known_error": "Seven anion vacancies' levels were 0.6 eV from measured ones on average; formation energies were 0.5 eV off for Schottky and Frenkel pairs, nearly all in halides, and a like calculation of neutral oxygen vacancies was 0.8 eV off."}, "notes": ["Only the nearest neighbours are listed, so longer bonds may be left out. In such a compound of Ti, HSE06's gap may be too wide as well as too narrow, and the levels' depths err with it. The edges' error also passes into the formation energies of charged states, and of those with a shallow or localised carrier.", "The remaining notes are on the crystal's structure and ground state.", "In a wide-gap oxide of Ti, V, Nb, Ta, Mo or W, the gap in r²SCAN is typically 0 to 15% below the measured edge of absorption, by our tests."], "caution": "Some of these results are doubtful; see the notes after them.", "values": {"host_band_gap_eV": 5.21, "stable_charges": [2, 1, 0], "transition_levels": [{"charges": "+2/+1", "above_valence_band_eV": 3.12, "below_conduction_band_eV": 2.09, "kind": "electron localised at the defect"}, {"charges": "+1/0", "above_valence_band_eV": null, "below_conduction_band_eV": null}], "formation_energy_with_fermi_level_at_valence_band_top_eV": {"+2": -5.77, "+1": -2.65, "0": 1.72}, "formation_energy_with_fermi_level_in_mid_gap_eV": -0.55, "growth_for_these_energies": {"favours_the_defect": "most", "chemical_potentials_from_elements_at_0_K_eV": {"O": -4.0}, "in_equilibrium_with": ["the phases into which the crystal would decompose, in its place", "solid TiO₂ from the Materials Project", "solid Ti₅O₉"]}, "opposite_growth": {"chemical_potentials_from_elements_at_0_K_eV": {"O": -1.1}, "in_equilibrium_with": ["the phases into which the crystal would decompose, in its place", "O₂ gas at 1000 K and 1 bar"], "adds_to_formation_energy_eV": 2.9}, "unpaired_electrons": {"+2": 0, "+1": 1, "0": 0}, "capture_of_a_carrier": {"charge_before": 1, "captures": "hole", "zero_phonon_line_eV": 3.12, "relaxation_energy_eV": 0.99, "mean_phonon_energy_meV": 91, "huang_rhys_factor": 10.9, "classical_barrier_to_nonradiative_capture_eV": 1.14, "emission_peak_if_radiative_eV": 2.13, "emission_width_at_300_K_eV": 0.73}}, "structure": {"cell": {"a": 9.615, "b": 8.729, "c": 5.312, "beta": 109.93}, "sites": [["Ti", "4e", 0, 0.1083, 0.25], ["Si", "8f", 0.2017, 0.4164, 0.2499], ["O", "8f", 0.1166, 0.0697, 0.6332], ["O", "8f", 0.1397, 0.2422, 0.2226], ["O", "8f", 0.1419, 0.4931, 0.9574]], "relaxed_in": "r²SCAN", "starting_structure": "a calculated one from the Materials Project"}, "ground_state": {"method": "r²SCAN", "program": "our DFT code", "energy_above_hull_meV_per_atom": 24, "magnetic_order": "none"}, "notes_on_the_results": {"notes": ["Charges from +2 to −2 were calculated, in a supercell of 72 atoms whose images lie 9.6 Å apart. There, at one mean-value k-point, away from Γ, VASP relaxed 15 defect structures with PBEsol, and then, with r²SCAN, the best at each charge that the defect held. A relaxation stops, often at its first step in the second functional, once it is predicted to gain under 4 meV more in the first or 8 meV in the second, and that gain is counted. One that runs out of steps may have up to 50 meV left. The size correction (after Kumagai and Oba) uses a static permittivity of 7.9 to 10.0 by axis. Of three sites it is on the one that is lowest at a charge of +2, by 0.00 and 0.45 eV in PBEsol. Its other charges were started only there, and on another site its levels may differ.", "Aligned by the mean electrostatic potential, HSE06's valence-band top lies 0.80 eV below r²SCAN's, and its conduction-band bottom 0.57 eV above r²SCAN's, whose gap is 3.85 eV with the supercell's settings. Unless it is said below, a deep level stays put while those edges move, so its depth changes by that edge's shift.", "At the level (+2/+1) the electron is localised on a single Ti (one with 6 O neighbours). Its energy is taken from the orbital that it fills, in the distorted cell with that orbital empty, since r²SCAN would spread it out, and moves with the conduction-band bottom from r²SCAN to HSE06. The level (+1/0) isn't settled, since if the localised electron comes out too deep, it comes out too near the conduction band. The crossing (+2/0) doesn't depend on that, and lies 3.74 eV above the valence-band top.", "At a charge of +2, one Si atom nearby moves 1.3 Å away from the site, and then has 4 O at 1.60 to 1.75 Å, while one other Si atom moves 0.8 Å away from the site. At a charge of 0, its 2 nearest Si (at first 1.61 Å away) move about 0.25 Å inwards. At a charge of +1 the defect has the localised electron. 89% of its orbital is on one Ti. The Ti's 6 bonds to O, of 1.80 to 2.30 Å, lengthen by between 0.03 and 0.13 Å.", "These energies put the crystal 24 meV per atom above its competing phases of other formulas, which is within the functional's error, so it is taken as level with them, which narrows the chemical potentials' range or fixes them.", "At a charge of +1 the defect can capture a hole from the valence-band top, which frees 3.12 eV. The atoms then move, by 1.6 amu^½ Å in mass-weighted distance, and give 0.99 eV to phonons, so the emission peaks at 2.13 eV. Of that relaxation, 0.44 eV is the correction for the cell's size, mostly for the ions' polarisation beyond it. The motion and its forces are only those within the cell. By the forces that set off that motion, the phonons' mean energy is 91 meV, and so the Huang–Rhys factor is 11. That makes the band 0.71 eV wide at half its height in the cold, and 0.73 eV at 300 K. The two states' parabolas cross 1.1 eV up, which is the classical barrier to capture without light. Any error in HSE06's gap passes into these energies. Stiff modes rule the phonons' mean energy, so the Huang–Rhys factor is a lower bound. The hole is taken from its band's edge, though by this method it first traps itself in this crystal, by 0.72 eV, which would lower the zero-phonon line by as much. In our tests in GaN, this method's emission peaks were 0.15 to 0.9 eV too low.", "By this method an electron also traps itself in the perfect crystal, by 0.75 eV, so no more than the rest of its depth binds it to the defect.", "These numbers aren't settled, and are only for information. Counted from the valence-band top, the runs put the level (+1/0) at 4.36 eV.", "O₂ is taken as no richer than at 1000 K and 1 bar, and all else is at 0 K. With the Fermi level less than 2.88 eV above the valence-band top its energy is below zero, so it would form until it had pushed the Fermi level back."]}, "run_times": {"this_property": ["Our DFT code, r²SCAN single point (18 atoms, 48 k-points): 3 s on 16 vCPUs (AMD EPYC).", "Our DFT code, HSE06 single point with band energies (18 atoms, 30 k-points, bands at 3 k-points): 72 s on 16 vCPUs (Intel Xeon).", "Our DFT code, r²SCAN single point with band energies (18 atoms, 96 k-points, bands at 4 k-points): 2 s on one H100 GPU.", "Our DFT code, r²SCAN DFPT Γ-point phonons, permittivity and Born charges with their ground state (18 atoms, 48 k-points, further k-points of its own for the field's response): 4 s on one H100 GPU.", "pydefect, finite-size charge corrections, 18 runs: 2 to 4 s each on 4 vCPUs, summing to 42 s.", "Its runs, timed or not, include those on the perfect crystal, and any on an element, but not those behind its hull of competing phases."]}}